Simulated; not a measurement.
{"formula": "Sr3Au2", "space_group": "P4/mbm", "property": "plasma frequency and Fermi velocity", "method": {"name": "r²SCAN", "program": "The DFT code and BoltzTraP2 26.3.1", "known_error": "In our tests on 28 metals, its plasma frequencies missed the measured ones by 13% in the median and were mostly too high, most of all in the magnets Fe and FeSn, at 1.7 and 2.6 times the measured."}, "notes": ["BoltzTraP2 interpolated the bands from 441 irreducible k-points. The sums over the Fermi surface are at 300 K, without spin–orbit coupling. The plasma frequency is Drude's, unscreened. All electrons are taken to have one mean free path λ, which isn't calculated. Correlations that make electrons heavier are left out."], "caution": "The crystal's structure or ground state is in some doubt; see the notes after the results.", "values": {"plasma_frequency_eV": 2.6, "rms_fermi_velocity_1e5_m_per_s": 3.26, "resistivity_times_mean_free_path_1e-16_ohm_m2": 26.2, "lowest_plasma_frequency_eV": 2.53, "highest_plasma_frequency_eV": 2.74, "resistivity_times_mean_free_path_along_best_axis_1e-16_ohm_m2": 25.4, "resistivity_times_mean_free_path_along_worst_axis_1e-16_ohm_m2": 26.6}, "structure": {"cell": {"a": 8.405, "c": 4.566}, "sites": [["Sr", "2a", 0, 0, 0], ["Sr", "4h", 0.1617, 0.6617, 0.5], ["Au", "4g", 0.3707, 0.8707, 0]], "relaxed_in": "r²SCAN", "starting_structure": "a calculated one from the Open Quantum Materials Database"}, "ground_state": {"method": "r²SCAN", "program": "dft", "energy_above_hull_meV_per_atom": 21, "magnetic_order": "none"}, "notes_on_the_results": {"notes": ["The plasma frequency is 2.53 eV in the ab plane and 2.74 along c, with a root mean square of 2.60. On their own k-mesh, these sums have 0.79 states per eV and atom at the Fermi level.", "The resistivity times λ is 26.6 × 10⁻¹⁶ Ω m² in the ab plane and 25.4 along c, with a harmonic mean of 26.2.", "The remaining notes are on the crystal's structure and ground state.", "The crystal lies 21 meV per atom above another structure of this formula, a measured one (COD 1510468) in space group R-3."]}, "run_times": {"this_property": ["r²SCAN single point with band energies (10 atoms, 160 k-points, bands at 36 k-points): 19 s on 4 vCPUs (AMD EPYC).", "r²SCAN single point with band energies, 6 runs (10 atoms, 160 k-points): from 12 s (bands at 180 k-points) to 21 s (bands at 320 k-points) on 16 vCPUs (AMD EPYC), summing to 97 s.", "BoltzTraP2, band interpolation and Boltzmann transport, 4 runs (10 atoms, 5 bands): from 2 s (36 irreducible k-points) to 4 s (441 irreducible k-points) on 4 vCPUs (Intel Xeon), summing to 11 s.", "Together these used 28 vCPU-minutes."]}}